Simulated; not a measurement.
{"formula": "Li4TaNb3O12", "space_group": "R3", "property": "band gap's change with temperature", "method": {"name": "the non-adiabatic theory of Allen, Heine and Cardona, with r²SCAN's electrons and harmonic phonons from displaced atoms in a supercell, and a learned potential's thermal expansion", "program": "VASP 6.6.1, with our DFT code for the Born charges, the electronic permittivity and the expansion's effect on the gap; UPET 0.3.1 for the learned potentials; phonopy 4.13.0 to test the phonons; and our own scripts for the force constants, the longest polar waves, Fröhlich's estimate and the expansion", "known_error": "In our tests on tetrahedral group IV, III–V and II–VI semiconductors, 12 slopes near 300 K were typically 12% off measurement, mostly too gentle, and 15 zero-point shifts 40% off (most against the values in Miglio et al., arXiv:2011.12765), mostly too large in size, but other crystals may err far more: in LiH the method missed nearly all of the gap's measured fall from 0 to 300 K."}, "notes": ["The thermal expansion is by the quasi-harmonic approximation to first order, in the learned potential PET-OMAD, on a structure that the potential relaxed and DFT didn't. Its strains are put on the cell that is given, and DFT gives their effect on the gap.", "Such potentials' expansions are typically 10 to 20% off measurement, and sometimes far more, and they often err on which axis expands more.", "The phonons were calculated in one supercell, of 80 atoms and with one wave vector for its electrons, and interpolated to a mesh of 14×14×14, with a correction for longer polar waves.", "A broadening of the levels by 20 meV leaves the polar phonons' part of the slope unsure by about 20%, and usually too steep.", "The interpolation has the atoms' dipoles but not their quadrupoles, which overstates the piezoelectric coupling to sound, and can steepen the gap's fall by a few hundredths of a meV/K.", "With Ta, spin–orbit coupling can change an edge and its shift.", "Each shift, and each change of the cell, is from the static crystal, whose atoms are at rest. A band edge's shift is positive upward in energy. The edges' wave vectors are the ground state's, and a real or warm crystal may order its valleys otherwise. Excitons, spin–orbit coupling and the phonons' anharmonicity are left out.", "Fröhlich's binding, αħω, is what the field of the polar phonons alone would give a carrier at its band edge, and is only for comparison. Its mass is the square of the mean of √m over directions and over the edge's bands, a polar phonon's energy from the edge.", "The remaining notes are on the crystal's structure and ground state.", "In a wide-gap oxide of Ti, V, Nb, Ta, Mo or W, the gap in r²SCAN is typically 0 to 15% below the measured edge of absorption, by our tests."], "caution": "Some of these results are doubtful; see the notes after them.", "values": {"slope_at_300_K_meV_per_K": null, "zero_point_shift_meV": null, "shift_at_300_K_meV": null}, "structure": {"cell": {"a": 5.137, "c": 27.725}, "sites": [["Li", "3a", 0, 0, 0], ["Li", "3a", 0, 0, 0.248], ["Li", "3a", 0, 0, 0.4984], ["Li", "3a", 0, 0, 0.7486], ["Ta", "3a", 0, 0, 0.3573], ["Nb", "3a", 0, 0, 0.1076], ["Nb", "3a", 0, 0, 0.6077], ["Nb", "3a", 0, 0, 0.8577], ["O", "9b", 0.0099, 0.3783, 0.4732], ["O", "9b", 0.0105, 0.6318, 0.723], ["O", "9b", 0.0101, 0.6316, 0.2232], ["O", "9b", 0.0108, 0.3799, 0.9732]], "relaxed_in": "r²SCAN", "starting_structure": "an ordered model of a disordered alloy, made by putting other elements into a structure from the Materials Project or the Crystallography Open Database and relaxing it with the learned potential PET-OMat"}, "ground_state": {"method": "r²SCAN", "program": "our DFT code", "energy_above_hull_meV_per_atom": 1, "band_gap_eV": 4.0, "band_gap_with_spin_orbit_eV": 3.95, "magnetic_order": "none"}, "notes_on_the_results": {"notes": ["No value is given.", "In r²SCAN a phonon branch is imaginary or nearly so between the wave vectors that were calculated.", "Either the crystal is close to a distortion or the interpolation fails, and harmonic averages can't be trusted.", "The run's numbers follow all the same, and may be far off.", "At a fixed lattice, zero-point motion moves the valence edge by +335 meV and the conduction edge by −371, and so the gap by −706.", "At 300 K these are +427, −437 and −864 meV.", "For comparison, the long-range field of polar phonons alone would bind a hole by 389 meV (α = 4.6, with ⟨√m⟩² = 4 electron masses), and an electron by 313 meV (α = 3.7, with ⟨√m⟩² = 2.6 electron masses).", "That is Fröhlich's αħω, with ε∞ = 4.9, ε₀ = 34.8 and a mean polar phonon of 85 meV.", "The phonons' mean energy is 47 meV.", "The atoms' root mean square displacements along one axis at 0 and 300 K are, in pm: Li 8.8 and 12.0; O 5.6 and 8.2; Nb 3.2 and 6.4; Ta 2.7 and 6.2.", "The expansion changes the volume by +1.18% at 0 K and +1.82% at 300 K, by which temperature it has changed a by +0.94% and c by −0.07%.", "That would move the gap by −13 meV at 0 K and −20 meV at 300 K, with a slope of −0.052 meV/K.", "A second learned potential, PET-MAD, gives its own expansion, likewise of a structure that it relaxed, which moves the gap by −12 meV at 0 K and −19 meV at 300 K, with a slope of −0.048 meV/K.", "In all, the gap lies −719 meV from the static crystal's at 0 K, and −884 meV at 300 K.", "Near 300 K it changes by −0.982 meV/K: −0.930 by vibrations and −0.052 by expansion.", "With the static gap of 4.00 eV in r²SCAN, that leaves 3.11 eV at 300 K.", "None of these shifts is settled.", "Halving that mesh moves the shifts at 0 and 300 K by 11 and 5 meV, and the slope by 0.02 meV/K.", "Another valley lies close to the conduction edge, and may shift differently.", "The conduction edge's shift was taken 0.08 Å⁻¹ from it, at the nearest point that the sums' meshes hold, which makes it less sure.", "A second run, in a wider supercell, could outlast the 20 hours that a run is given here.", "In VASP's runs for the vibrations, the gap between the wave vectors of the ground state's edges is 3.97 eV before any shift."]}, "run_times": {"this_property": ["Our DFT code, r²SCAN single point (20 atoms, 49 k-points): 10 s on 4 vCPUs (AMD EPYC).", "Our DFT code, r²SCAN single point, 7 runs (20 atoms, 242 k-points): 8 to 12 s each on 16 vCPUs (AMD EPYC), summing to 74 s.", "Our DFT code, r²SCAN DFPT permittivity and Born charges with their ground state (20 atoms, 49 k-points, 49-point k-mesh for the density and further k-points of its own for the field's response): 18 s on 16 vCPUs (AMD EPYC).", "The learned potential PET-OMAD, relaxation, and quasi-harmonic phonons in supercells (20-atom unit cell): 4.0 min on 4 vCPUs (AMD EPYC).", "Our DFT code, r²SCAN single point with band energies, 13 runs (20 atoms, 49 k-points): from 11 s (bands at 1 k-point) to 33 s (bands at 15 k-points) on 4 vCPUs, summing to 3.9 min.", "The learned potential PET-MAD, relaxation, and quasi-harmonic phonons in supercells (20-atom unit cell): 4.9 min on 4 vCPUs (AMD EPYC)."]}}